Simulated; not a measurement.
{"formula": "Ag2CrS2F", "space_group": "P-3m1", "property": "dielectric response", "method": {"name": "r²SCAN finite displacements for the vibrations and the Born charges, by forces and Berry phases, and PBEsol+U (U = 2.8 eV on Cr) perturbation theory for the electronic permittivity, at 0 K, in its magnetic order", "program": "dft", "known_error": "In our tests on magnetic insulators, nearly all with a U, PBEsol's electronic permittivity on its own structures was typically 17% above the measured one (17 crystals, whose mean errors ran from 5 to 40%), and in CrN, where it stood in as it does here, both permittivities were about 35% above those of one measured film."}, "notes": ["The indices and the reflectance, at normal incidence, hold well below the gap and above the vibrations, and the polarisability is by Clausius and Mossotti's relation. A single permittivity is a mean over directions, and the single index and the reflectance follow from the mean electronic permittivity. The principal indices are listed lowest first, and the birefringence is their spread.", "Tensors have x along a and y in the plane of a and b, and a Born tensor is that of the atom at its site's listed position, with a row for each direction of the field.", "The listed frequencies are harmonic, at Γ and transverse, with each degenerate set given once. Stability away from Γ wasn't calculated.", "The remaining notes are on the crystal's structure and ground state.", "r²SCAN can choose the wrong magnetic order, or give one to a crystal that really has none."], "caution": "Some of these results are doubtful; see the notes after them.", "values": {"static_permittivity": 23.5, "electronic_permittivity": 12.9, "ionic_permittivity": 10.6, "refractive_index": 3.6, "principal_refractive_indices": [3.089, 3.823, 3.823], "birefringence": 0.734, "reflectance_below_the_gap": 0.319, "electronic_polarisability_Å3_per_formula_unit": 18.8, "static_permittivity_tensor": [[27.8, 0, 0], [0, 27.8, 0], [0, 0, 15.0]], "electronic_permittivity_tensor": [[14.6, 0, 0], [0, 14.6, 0], [0, 0, 9.54]], "born_charges_e": [{"site": "Ag", "mean": 1.46, "tensor": [[1.31, 0, 0], [0, 1.31, 0], [0, 0, 1.76]]}, {"site": "Cr", "mean": 2.58, "tensor": [[3.45, 0, 0], [0, 3.45, 0], [0, 0, 0.86]]}, {"site": "S", "mean": -1.88, "tensor": [[-2.38, 0, 0], [0, -2.38, 0], [0, 0, -0.9]]}, {"site": "F", "mean": -1.73, "tensor": [[-1.31, 0, 0], [0, -1.31, 0], [0, 0, -2.58]]}], "infrared_active_frequencies_cm-1": [25, 126, 143, 219, 288, 340], "permittivity_that_each_adds": [4.88, 0.32, 1.49, 1.47, 2.43, 0.02], "other_optical_frequencies_cm-1": [60, 107, 228, 300], "highest_polar_longitudinal_frequency_cm-1": 342}, "structure": {"cell": {"a": 3.542, "c": 9.064}, "sites": [["Ag", "2d", "1/3", "2/3", 0.3431], ["Cr", "1a", 0, 0, 0], ["S", "2d", "1/3", "2/3", 0.8548], ["F", "1b", 0, 0, 0.5]], "relaxed_in": "r²SCAN", "starting_structure": "a calculated one, made by putting other elements into a structure from the Materials Project or the Crystallography Open Database and relaxing it with the learned potential PET-OMat"}, "ground_state": {"method": "r²SCAN", "program": "dft", "energy_above_hull_meV_per_atom": 202, "magnetic_order": "antiferromagnetic", "kind_of_order_is_decided_in_this_method": false}, "notes_on_the_results": {"notes": ["Perturbation theory here doesn't take r²SCAN with spin, so the electronic permittivity is PBEsol+U's, on the same structure. HSE06 gave no electronic permittivity. The response to a field didn't converge with the k-points of our usual mesh, and no finer one was run. So PBEsol stood in for HSE06, with a U of 2.8 eV on Cr. In our tests PBEsol+U's value was 8 to 34% above HSE06's in seven magnets, and 81% in one with a narrow gap, so it doesn't compare well with another crystal's in HSE06.", "Of the 10.6 that the ions add to the mean permittivity, 4.88 comes from the vibration at 25 cm⁻¹ (kinetic energy 38% S, 26% Cr, 23% Ag and 14% F), 2.43 from that at 288 cm⁻¹ (56% Cr and 43% S) and 1.49 from that at 143 cm⁻¹ (80% F and 16% Ag). The polar vibrations' mean frequency, weighted by what each adds and taken over inverse squares, is 36 cm⁻¹.", "The lowest optical vibration's kinetic energy is 38% S, 26% Cr, 23% Ag and 14% F, and the highest one's 50% Cr and 47% S.", "With so narrow a gap the electronic permittivity can be far off.", "The structure's symmetry forbids piezoelectricity.", "For comparison, the crystal was relaxed again and calculated wholly in PBEsol, with a U of 2.8 eV on Cr. Its volume there is 3.0% smaller. Its gap on the k-mesh is then 0.53 eV. That gives a mean electronic permittivity of 14.31 and a static one of 20.8, with the lowest vibration at 33 cm⁻¹. That relaxation, and any run in PBEsol with phonons or Berry phases, count in this record's times, but not in its values.", "A separate calculation in HSE06, on the structure that is given, and free to go on to a finer k-mesh, gave a mean electronic permittivity of 7.68. HSE06 was usually the nearer to measurement in our tests on magnets, so this record's electronic permittivity and indices may be too high by more than its known error says. But with so narrow a gap HSE06's can be far off too.", "The remaining notes are on the crystal's structure and ground state.", "The magnetic order is undecided, since the lowest states are too close to rank with confidence.", "The gap depends on the order: in r²SCAN and on the same k-points, another state, with a net moment of 3.0 μB per formula unit, has a gap that is 0.22 eV narrower.", "Without a U, the gap in r²SCAN of a compound with moments on an open d shell can be several times too narrow."]}, "run_times": {"this_property": ["r²SCAN finite-difference Γ-point phonons with their ground state, 2 runs (12 atoms, spin-polarised): 74 s (144 k-points) and 3.4 min (576 k-points) on 16 vCPUs (AMD EPYC).", "r²SCAN single point with Berry-phase polarisation (12 atoms, 242 k-points, spin-polarised): 13 s on 4 vCPUs (AMD EPYC).", "r²SCAN single point with Berry-phase polarisation, 6 runs (12 atoms, 242 k-points, spin-polarised): 16 to 23 s each on 16 vCPUs (AMD EPYC), summing to 2.0 min.", "HSE06 single point (12 atoms, 36 k-points, spin-polarised): 15 s on 16 vCPUs (AMD EPYC).", "HSE06 DFPT permittivity and Born charges with their ground state (12 atoms, 36 k-points, spin-polarised): 10 min on 32 vCPUs (AMD EPYC).", "PBEsol+U single point, 14 runs (12 atoms, spin-polarised): from 5 s (27 k-points, light settings) to 19 s (288 k-points) on 4 vCPUs (AMD EPYC), summing to 2.5 min.", "PBEsol+U search for the lowest filling of the orbitals, 2 runs (12 atoms, 16 k-points, spin-polarised, light settings): 4 to 6 s each on 4 vCPUs (AMD EPYC).", "PBEsol+U single point with band energies, 2 runs (12 atoms, spin-polarised): 11 s (324 k-points, bands at 78 k-points) and 13 s (242 k-points, bands at 77 k-points) on 16 vCPUs (AMD EPYC).", "PBEsol+U single point with band energies, 2 runs (12 atoms, spin-polarised): 14 s (242 k-points, bands at 4 k-points) and 18 s (324 k-points, bands at 15 k-points) on 4 vCPUs (AMD EPYC).", "PBEsol+U DFPT permittivity and Born charges with their ground state (12 atoms, 242 k-points, further k-points of its own for the field's response, spin-polarised): 61 s on 16 vCPUs (AMD EPYC).", "PBEsol+U relaxation, 2 runs (12 atoms, spin-polarised): 12 s (324 k-points, 2 steps) and 21 s (144 k-points, 8 steps) on 16 vCPUs (AMD EPYC).", "PBEsol+U DFPT Γ-point phonons, permittivity and Born charges with their ground state (12 atoms, 324 k-points, 441-point k-mesh for the density and further k-points of its own for the field's response, spin-polarised): 2.0 min on 16 vCPUs (AMD EPYC).", "Together these used 8.6 vCPU-hours."]}}